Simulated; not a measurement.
{"formula": "C20H22O4", "space_group": "C2", "property": "Bader charges", "method": {"name": "r²SCAN+rVV10, with Bader's analysis of the density", "program": "our DFT code", "known_error": "In our tests on over 100 crystals, our DFT code's and VASP's mean charges of an element differed by 0.01 e in the median, and by about 0.3 e at most, in perchlorates, where our DFT code's match a calculation with all the electrons."}, "notes": ["Sites are numbered by element in the order of the structure's list, and are given only where an element's atoms differ by 0.05 e or more.", "A Bader charge is not an oxidation state: in a salt it's usually smaller, and in an alloy it also counts how the atoms share the space.", "Our own script averages the atoms' charges, and gives any maximum of the density on a bond between two like atoms of a non-metal or metalloid to those atoms."], "caution": "The crystal's structure or ground state is in some doubt; see the notes after the results.", "structure": {"cell": {"a": 10.099, "b": 6.339, "c": 12.693, "beta": 92.92}, "sites": [["C", "4c", 0.0508, 0, 0.0431], ["C", "4c", 0.0505, 0.6147, 0.683], ["C", "4c", 0.0749, 0.1704, 0.1041], ["C", "4c", 0.1178, 0.2405, 0.655], ["C", "4c", 0.1384, 0.8125, 0.0601], ["C", "4c", 0.1694, 0.4638, 0.6768], ["C", "4c", 0.1778, 0.1725, 0.1904], ["C", "4c", 0.2252, 0.8056, 0.1562], ["C", "4c", 0.2448, 0.9712, 0.2216], ["C", "4c", 0.2538, 0.5292, 0.5845], ["H", "4c", 0.0121, 0.599, 0.3896], ["H", "4c", -0.0101, 0.5737, 0.7487], ["H", "4c", 0.0198, 0.3166, 0.0925], ["H", "4c", 0.0585, 0.2396, 0.5806], ["H", "4c", 0.0545, 0.1855, 0.7165], ["H", "4c", 0.0825, 0.778, 0.691], ["H", "4c", 0.1607, 0.9249, 0.4217], ["H", "4c", 0.1985, 0.1275, 0.649], ["H", "4c", 0.1933, 0.5173, 0.511], ["H", "4c", 0.2113, 0.1911, 0.407], ["H", "4c", 0.2269, 0.1548, 0.8297], ["O", "4c", 0.1405, 0.6709, 0.9945], ["O", "4c", 0.203, 0.3394, 0.2358]], "relaxed_in": "r²SCAN+rVV10", "starting_structure": "a measured one from the Crystallography Open Database"}, "values": {"mean_charges_e": {"C": 0.19, "H": 0.03, "O": -1.14}, "charges_of_unlike_sites_e": {"C1": -0.02, "C2": -0.03, "C3": -0.04, "C4": -0.02, "C5": 1.03, "C6": 0.1, "C7": 1.01, "C8": -0.05, "C9": -0.03, "C10": -0.02, "H1": -0.01, "H2": 0.03, "H3": 0.11, "H4": 0.0, "H5": 0.0, "H6": 0.04, "H7": 0.01, "H8": 0.03, "H9": 0.0, "H10": 0.03, "H11": 0.12}, "mean_basin_volumes_Å3": {"C": 9.1, "H": 6.7, "O": 17.6}}, "ground_state": {"method": "r²SCAN+rVV10", "program": "our DFT code", "energy_above_hull_meV_per_atom": 205, "magnetic_order": "none"}, "notes_on_the_results": {"notes": ["The remaining notes are on the crystal's structure and ground state.", "Its volume ends 7% smaller than in the measured structure from which it began. The calculation leaves out thermal and zero-point expansion.", "In our tests on crystals of molecules, so narrow a gap in r²SCAN+rVV10 was typically 25 to 40% narrower than HSE06's, which may itself be too narrow."]}, "run_times": {"this_property": ["Our DFT code, r²SCAN+rVV10 single point with Bader charges (46 atoms, 96 k-points): 41 s on 16 vCPUs (Intel Xeon)."]}}